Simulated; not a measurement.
{"formula": "Hf4AlP", "space_group": "P4/mcc", "property": "relaxed structure and formation energy", "method": {"name": "r²SCAN", "program": "dft", "known_error": "On alloys and other crystals with few anions or none in our tests, it missed measured formation enthalpies by 0.05 eV per atom and volumes by 1.5% on average. Its competing phases and elements may have used any of our builds. Put on one zero, their energies agreed within 0.13 meV per atom in nine of ten, but about one magnetic run in fifty ended in another state."}, "notes": ["A learned potential took the relaxation's first steps, and DFT finished it. No distortion of lower symmetry was looked for, except any that an order of spins or orbitals brings, so the crystal may be unstable against one.", "The values with spin–orbit coupling rest on a further run, with no atom moved. All the others leave it out.", "The hull is built from a list of measured and predicted phases of these elements, in the same method. Most of those were relaxed by a learned potential and then loosely by DFT, which in a few left the potential's cell as it was.", "In our tests the cohesive energies of 22 transition metals missed by 0.4 eV per atom on average, and a compound carries its elements' errors in proportion.", "The states at the Fermi level are averaged over about 0.1 eV.", "The formation energy is relative to hcp Hf, fcc Al and black P (measured enthalpies usually start from red P or else from white P, which lies higher).", "Our list of phases has no other structure of this formula, so none was compared."], "structure": {"cell": {"a": 6.553, "c": 5.263}, "sites": [["Hf", "8m", 0.1632, 0.3523, 0], ["Al", "2a", 0, 0, 0.25], ["P", "2c", 0.5, 0.5, 0.25]], "relaxed_in": "r²SCAN", "before_relaxation": {"source": "a calculated one from the Alexandria database", "space_group": "P4/mcc", "cell": {"a": 6.577, "c": 5.269}, "sites": [["Hf", "8m", 0.1638, 0.3526, 0], ["Al", "2a", 0, 0, 0.25], ["P", "2c", 0.5, 0.5, 0.25]]}}, "values": {"formation_energy_eV_per_atom": -0.711, "energy_above_hull_meV_per_atom": 28, "cohesive_energy_eV_per_atom": 6.12, "band_gap_eV": 0.0, "states_at_fermi_level_per_eV_per_atom": 0.39, "unenhanced_sommerfeld_coefficient_mJ_per_K2_per_mol_of_atoms": 0.91, "density_g_per_cm3": 11.35, "volume_Å3_per_atom": 18.83, "magnetic_order": "none", "formation_energy_with_spin_orbit_eV_per_atom": -0.712, "band_gap_with_spin_orbit_eV": 0.0, "states_at_fermi_level_with_spin_orbit_per_eV_per_atom": 0.39, "dimensions_of_bonding": 3, "is_polar": false, "nearest_neighbours_Å": {"Al–Al": 2.63, "P–P": 2.63, "Hf–P": 2.75}, "neighbours": {"Hf": "2 P at 2.75 Å, 2 Al at 2.86 Å and 11 Hf at 2.89 to 3.60 Å", "Al": "2 Al at 2.63 Å and 8 Hf at 2.86 Å", "P": "2 P at 2.63 Å and 8 Hf at 2.75 Å"}, "lowest_mixture_of_other_formulas": [{"formula": "Hf3P", "space_group": "P4_2/n", "share_of_atoms": 0.444, "formation_energy_eV_per_atom": -0.86, "structure_is_from": "the Materials Project"}, {"formula": "Hf4Al3", "space_group": "P6/mmm", "share_of_atoms": 0.389, "formation_energy_eV_per_atom": -0.446, "structure_is_from": "the Materials Project"}, {"formula": "Hf2P", "space_group": "Pnnm", "share_of_atoms": 0.167, "formation_energy_eV_per_atom": -1.096, "structure_is_from": "the Materials Project"}], "energy_above_that_mixture_meV_per_atom": 28}, "notes_on_the_results": {"notes": ["No lower state came from starting with parallel spins."]}, "run_times": {"relaxation_and_ground_state": ["The learned potential PET-MAD, first guess at the structure, which DFT may not use (12 atoms): 12 s on 4 vCPUs (Intel Xeon).", "r²SCAN single point, 5 runs (12 atoms): from 15 s (144 k-points, light settings) to 39 s (384 k-points) on 4 vCPUs (Intel Xeon), summing to 2.4 min.", "r²SCAN relaxation, 2 runs (12 atoms): 15 s (160 k-points, 6 steps) and 17 s (384 k-points, 4 steps) on 16 vCPUs (Intel Xeon).", "r²SCAN single point with band energies (12 atoms, 180 k-points, bands at 118 k-points): 18 s on 16 vCPUs (Intel Xeon).", "r²SCAN single point with density of states (12 atoms, 108 k-points, 864-point k-mesh for the density of states): 19 s on 16 vCPUs (Intel Xeon).", "r²SCAN+SOC single point with density of states (12 atoms, 108 k-points, 864-point k-mesh for the density of states): 46 s on 16 vCPUs (Intel Xeon).", "Together these used 41 vCPU-minutes."]}}